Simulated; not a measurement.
{"formula": "Na3Sn2ClF6", "space_group": "R-3c", "property": "an insulator's quasiparticle gap, as photoemission measures it", "method": {"name": "G₀W₀, starting from the crystal as relaxed in r²SCAN", "program": "dft", "settings": {"start": "PBE"}, "as_run": ["G₀W₀ from PBE, by the DFT code, on the structure that r²SCAN relaxed in the DFT code, with the screening's full dependence on frequency and without spin–orbit coupling or phonons."], "by_quantity": ["band gap, least direct gap: G₀W₀ from PBE"], "in_general": "One step of many-body perturbation theory corrects a starting functional's band edges for screened exchange and correlation. Excitons, phonons and spin–orbit coupling, which usually lower absorption edges, are left out. Started from r²SCAN it averaged 0.1 eV above 24 simple solids' measured gaps, and started from HSE06 0.3, scattering by 0.2. From r²SCAN, shallow filled d levels left gaps too narrow, by 1.4 eV in CuCl and 0.5 in ZnO, probably partly because our basis is incomplete. The DFT code calculates the quasiparticle levels. Our own scripts extrapolate them in plane waves and k-points, interpolate the corrections onto the crystal's denser bands, and for heavy atoms may estimate spin–orbit coupling from its effect in r²SCAN.", "caveats": ["One step of GW depends on its start. From PBE it usually leaves gaps too narrow, most with shallow filled d levels, or where it more than doubles PBE's gap."]}, "notes": ["G₀W₀ from PBE, by the DFT code, on the structure that r²SCAN relaxed in the DFT code, with the screening's full dependence on frequency and without spin–orbit coupling or phonons."], "caution": "Some of these results are doubtful; see the notes after them.", "values": {"band_gap_by_G₀W₀_from_PBE_in_eV": 5.45, "least_direct_gap_by_G₀W₀_from_PBE_in_eV": 5.65, "excess_of_the_least_direct_gap_over_the_band_gap_by_G₀W₀_from_PBE_in_eV": 0.2}, "structure": {"cell": {"a": 5.722, "c": 42.993}, "sites": [["Na", "6b", 0, 0, 0], ["Na", "12c", 0, 0, 0.1844], ["Sn", "12c", 0, 0, 0.1081], ["Cl", "6a", 0, 0, 0.25], ["F", "36f", 0.0434, 0.418, 0.3069]], "relaxed_in": "r²SCAN", "starting_structure": "a calculated one from the Materials Cloud three-dimensional crystals database, as copied in the data set Massive Atomic Diversity"}, "notes_on_the_results": {"notes": ["Band gap by G₀W₀: 5.45 eV, indirect, from the zone-boundary point k = (0, 0.5, 1) to a point near k = (0.32, 0.33, 1.12). The least direct gap is 5.65 eV, at a point near k = (0.27, 0.37, 0.93). Here k is in the reciprocal axes of the conventional cell.", "In PBE, G₀W₀'s two edge states lie 3.27 eV apart. With bare exact exchange in place of PBE's exchange and correlation they would lie 10.2 eV apart, so screening takes back 4.8 eV. The quasiparticles' weights Z are 0.77 at the top and 0.81 at the bottom.", "Convergence: 16 k-points, with the screening and the empty bands cut off at 100 eV, give an unconverged 5.18 eV. Extrapolating the mesh, from 4 and 16 points, changes that by −0.02 eV. Extrapolating the basis, by runs with harder PAW files and cutoffs of up to 260 eV on a coarser mesh, and by a remainder that is fitted to higher cutoffs in small cells, changes it by +0.29 eV. An edge lies between the mesh's points, where the correction is interpolated. The numerical error is about ±0.07 eV, mostly from the basis.", "Spin–orbit coupling changes r²SCAN's gap by under 0.02 eV."], "on_the_method": {"caveats": ["An edge lies between the mesh's points, where the correction is interpolated. The numerical error is about ±0.07 eV, mostly from the basis."], "uncertainty_of_the_calculation": {"band gap": "0.07 eV"}}}, "run_times": {"this_calculation": ["G₀W₀@PBE quasiparticle energies with their ground state, 2 runs (24 atoms, 4 k-points): 98 s (1,027 bands, 100 eV screening cutoff) and 13 min (1,113 bands, 105 eV screening cutoff) on 4 vCPUs (AMD EPYC).", "G₀W₀@PBE quasiparticle energies with their ground state, 2 runs (24 atoms): 3.9 min (16 k-points, 1,027 bands, 100 eV screening cutoff) and 6.7 min (4 k-points, 2,076 bands, 165 eV screening cutoff) on 16 vCPUs.", "G₀W₀@PBE quasiparticle energies with their ground state (24 atoms, 4 k-points, 3,989 bands, 260 eV screening cutoff): 12 min on 60 vCPUs (AMD EPYC).", "r²SCAN single point with band energies, 2 runs (24 atoms, 32 k-points): 8 s (bands at 2 k-points) and 9 s (bands at 3 k-points) on 4 vCPUs (AMD EPYC).", "r²SCAN+SOC single point with band energies (24 atoms, 32 k-points, with a search for the band edges over many further k-points): 19 s on 16 vCPUs (AMD EPYC).", "Together these used 16 vCPU-hours."]}}